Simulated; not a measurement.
{"formula": "SrCa2US6", "space_group": "R3", "property": "band gap", "method": {"name": "HSE06, without phonons or spin–orbit coupling, but for the values that name the coupling", "program": "dft", "known_error": "In our three tests on gaps that end in an empty f level, HSE06 without spin–orbit coupling lay 0 to 1.1 eV above the measured optical gap."}, "notes": ["HSE06's band edges were sought on its k-mesh, at points where the ground state's bands lie at or near their edges, and where its own levels pointed to a narrower gap. So a place that symmetry doesn't fix is usually taken from those bands, and is only rough.", "The change that spin–orbit coupling makes to the gap is from HSE06 made self-consistent with it.", "Coordinates of k are in the reciprocal axes of the conventional cell."], "values": {"band_gap_eV": 2.5, "gap_type": "direct", "valence_top_at": "near k = (0.27, 0.38, 0.38)", "conduction_bottom_at": "near k = (0.27, 0.38, 0.38)", "least_direct_gap_eV": 2.5, "band_gap_with_spin_orbit_eV": 2.22, "gap_type_with_spin_orbit": "indirect", "least_direct_gap_with_spin_orbit_eV": 2.26}, "structure": {"cell": {"a": 7.01, "c": 18.607}, "sites": [["Sr", "3a", 0, 0, 0], ["Ca", "3a", 0, 0, 0.2025], ["Ca", "3a", 0, 0, 0.7172], ["U", "3a", 0, 0, 0.5164], ["S", "9b", 0.0411, 0.3428, 0.1091], ["S", "9b", 0.0617, 0.686, 0.2703]], "relaxed_in": "r²SCAN+rVV10", "starting_structure": "a calculated one from the Alexandria database"}, "ground_state": {"method": "r²SCAN+rVV10", "program": "dft", "energy_above_hull_meV_per_atom": 115, "band_gap_eV": 1.32, "band_gap_with_spin_orbit_eV": 1.12, "magnetic_order": "none"}, "notes_on_the_results": {"notes": ["The conduction bands are as low at the zone-boundary point k = (0.5, 0, 0.5), to within 0.01 eV."]}, "run_times": {"this_property": ["HSE06 single point with band energies, 2 runs (10 atoms): 30 s (16 k-points, bands at 4 k-points) and 2.9 min (4×4×4 k-mesh, bands at 1 k-point) on 16 vCPUs (Intel Xeon).", "HSE06+SOC single point with band energies (10 atoms, 16 k-points, bands at 4 k-points): 1.7 min on 16 vCPUs (AMD EPYC).", "Together these used 81 vCPU-minutes."]}}